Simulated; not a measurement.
{"material": "amorphous Zn₀.₇Ti₀.₃O₁.₁₁N₀.₁₂ on monolayer MoTe₂", "family": "amorphous insulators on monolayer channels", "design": {"channel": "MoTe2", "host": "Zn", "guest": "Ti", "share": 0.3, "nitrogen": 0.1}, "what": "one periodic stack of amorphous Zn₀.₇Ti₀.₃O₁.₁₁N₀.₁₂ and monolayer MoTe₂, with two interfaces", "formula": "Mo12Ti23Zn54H8N10O89Te24", "method": "A stack is periodic, with one perfect trigonal prismatic sheet of 12 formula units between the two faces of a film of the insulator. The film was melted and quenched alone by the learned potential PET-MAD, with every mass set to 25 u, and four hydrogens on each face, which extra anions balance (two H₂O in an oxide). Restraints kept it within 21 Å, the anions apart, and each hydrogen on an anion near its face. That potential, with D3's dispersion, laid the sheet on the film and set the stack's height. Then r²SCAN+rVV10 relaxed its atoms for up to about eight steps at Γ, and r²SCAN at one other k-point lined up the sheet and the film's middle by the potentials at their atoms. The insulator's edges are medians over 6 cells of the glass alone, which PET-MAD quenched and r²SCAN relaxed. They are from PBE0 with 1/ε∞ of exact exchange, in one snapshot of PET-MAD's zero-point and 300 K vibrations. The sheet is cut from the 2H crystal, as r²SCAN+rVV10 relaxes that. Its edges are the free sheet's in HSE06, each moved as spin–orbit coupling moves r²SCAN's. The code is our DFT code, but for the crystal, the spin–orbit shifts and the glass's ε∞, which are VASP's.", "check_against_measurements": {"summary": "This method failed its check, against 20 barriers for holes by photoemission on MoS₂ and WS₂ of one or more layers. A change of insulator was 1.31 eV off (root mean square), where 0.5 was allowed and predicting no change gives 1.28. The values were 1.0 eV off, and the worst, one each of TiO₂ and ZnO, 2.5 eV. Three changes of channel on silica were 0.95 eV off, against 0.57. Six conduction edges by internal photoemission were from 0.4 eV too low to 1.4 eV too high. These figures are from before hydrogen was tethered to the anions in the melt. The channel's gap, which the barrier for electrons subtracts, is unchecked, as are the density, the permittivity and the bonds.", "properties": {}}, "caveats": ["The barriers rest on the dipoles of the film's faces, which the potential and the assumed amount of hydrogen set, and the standard errors leave that out. The potential feels no long-range field, and nothing keeps a film unpolarised. So a stack's barriers are for the film's middle, between faces whose own can differ by 2 eV. An insulator that is grown on a sheet may meet it quite differently, and its screening of the sheet's gap isn't included.", "A stack has a gap if r²SCAN gives it over 0.3 eV at its one k-point. The others are averaged in, and the mean is unsound if they are the majority.", "By our own rule, a cell is partly crystallised if its cations' strongest Bragg peak is over half a perfect crystal's. Glassy ones have 0.15 to 0.4 of it, and some lie between.", "The hybrid's gaps of these glasses can miss those of real films by about 2 eV either way. Silica's is 9.9 eV against a measured 8.9 (Afanas'ev and Stesmans, 2000).", "The quick quench leaves defects in some films, such as molecules of water, or silicon with under four anions."], "this_stack": {"electron_barrier_ev": 1.056, "hole_barrier_ev": 1.52, "r2scan_gap_at_one_k_point_ev": 1.325}, "mean_of_all_stacks": {"electron_barrier_ev": 0.998, "hole_barrier_ev": 1.577, "percent_with_a_gap": 100.0}, "partly_crystallised": false, "strongest_bragg_peak_of_the_cations": 0.213, "closest_pair_across_without_hydrogen": {"atoms": "Te–Zn", "angstrom": 2.66}, "hydrogens_on_no_anion": 0, "oxygens_with_two_or_more_hydrogens": 0, "quench_ps": 15.0, "structure_from_learned_potential": {"lattice_angstrom": [[12.271, 0.0, 0.0], [-6.135, 10.627, 0.0], [0.0, 0.0, 25.359]], "sites_fractional": [["Mo", 0.1779, 0.6712, 0.064], ["Te", 0.8421, 0.3418, 0.9953], ["Te", 0.842, 0.3392, 0.1343], ["Mo", 0.3421, 0.003, 0.0634], ["Te", 0.0102, 0.6724, 0.9936], ["Te", 0.0125, 0.674, 0.1346], ["Mo", 0.1789, 0.1709, 0.0647], ["Te", 0.8425, 0.8385, 0.995], ["Te", 0.8451, 0.8395, 0.1371], ["Mo", 0.344, 0.5037, 0.0639], ["Te", 0.0113, 0.1688, 0.995], ["Te", 0.0123, 0.1708, 0.1353], ["Mo", 0.5112, 0.8409, 0.0649], ["Te", 0.1757, 0.5026, 0.9931], ["Te", 0.1774, 0.5024, 0.1339], ["Mo", 0.5094, 0.338, 0.0643], ["Te", 0.1763, 0.0045, 0.9928], ["Te", 0.1786, 0.0051, 0.1357], ["Mo", 0.678, 0.6721, 0.0665], ["Te", 0.3431, 0.3369, 0.9929], ["Te", 0.3437, 0.3381, 0.1356], ["Mo", 0.8431, 0.0047, 0.0656], ["Te", 0.5139, 0.6747, 0.9957], ["Te", 0.5086, 0.6719, 0.1357], ["Mo", 0.6755, 0.1711, 0.0641], ["Te", 0.3436, 0.8368, 0.9926], ["Te", 0.3435, 0.8377, 0.1349], ["Mo", 0.8427, 0.508, 0.0652], ["Te", 0.5089, 0.1707, 0.9925], ["Te", 0.5083, 0.1695, 0.134], ["Mo", 0.0111, 0.8403, 0.0649], ["Te", 0.6764, 0.5065, 0.9941], ["Te", 0.6749, 0.5035, 0.1367], ["Mo", 0.0094, 0.3365, 0.0643], ["Te", 0.6776, 0.0059, 0.9932], ["Te", 0.6773, 0.0069, 0.1361], ["Zn", 0.4673, 0.3355, 0.8362], ["O", 0.7989, 0.4245, 0.6312], ["O", 0.5743, 0.0096, 0.545], ["O", 0.0738, 0.3767, 0.426], ["Zn", 0.9402, 0.7398, 0.7288], ["Zn", 0.5031, 0.493, 0.6276], ["Zn", 0.6096, 0.6122, 0.52], ["Zn", 0.1956, 0.1468, 0.8255], ["Ti", 0.5797, 0.3305, 0.467], ["O", 0.4163, 0.4821, 0.5591], ["Zn", 0.7783, 0.6015, 0.4363], ["O", 0.0308, 0.0755, 0.6568], ["Zn", 0.2774, 0.9916, 0.3942], ["O", 0.6303, 0.8475, 0.6027], ["O", 0.3663, 0.8709, 0.6516], ["Zn", 0.9246, 0.0064, 0.5115], ["O", 0.3072, 0.3335, 0.8231], ["Zn", 0.8296, 0.3889, 0.4822], ["N", 0.6544, 0.0284, 0.7003], ["O", 0.5227, 0.2141, 0.8446], ["Zn", 0.5319, 0.3801, 0.2982], ["O", 0.2522, 0.6258, 0.4393], ["Zn", 0.2621, 0.2277, 0.2774], ["O", 0.7072, 0.4867, 0.3116], ["Zn", 0.634, 0.0048, 0.8417], ["O", 0.1827, 0.0576, 0.2682], ["Zn", 0.113, 0.2046, 0.5997], ["O", 0.4126, 0.2491, 0.4826], ["O", 0.4706, 0.3083, 0.7582], ["Ti", 0.6392, 0.6221, 0.7355], ["O", 0.3747, 0.9991, 0.7519], ["N", 0.4622, 0.9413, 0.8507], ["O", 0.9637, 0.4258, 0.5301], ["Zn", 0.8152, 0.4636, 0.7056], ["O", 0.8856, 0.6112, 0.5563], ["Ti", 0.7247, 0.8327, 0.4436], ["Ti", 0.3511, 0.5952, 0.7281], ["N", 0.7267, 0.9327, 0.5012], ["O", 0.678, 0.363, 0.5281], ["O", 0.2253, 0.2688, 0.3532], ["Zn", 0.4895, 0.6045, 0.8318], ["Zn", 0.2721, 0.8878, 0.595], ["Zn", 0.7953, 0.5847, 0.834], ["Zn", 0.0832, 0.5797, 0.7739], ["O", 0.0295, 0.1932, 0.5255], ["O", 0.7848, 0.6851, 0.7757], ["N", 0.7479, 0.4261, 0.4263], ["O", 0.9787, 0.4977, 0.3618], ["N", 0.7304, 0.2561, 0.3454], ["O", 0.8754, 0.7819, 0.6655], ["Zn", 0.631, 0.8743, 0.731], ["O", 0.9437, 0.5895, 0.7449], ["Zn", 0.8322, 0.2304, 0.2962], ["O", 0.0487, 0.9375, 0.5041], ["Ti", 0.307, 0.5298, 0.5815], ["Zn", 0.3257, 0.3291, 0.5193], ["Zn", 0.5549, 0.7447, 0.3359], ["O", 0.5448, 0.7065, 0.4796], ["O", 0.6369, 0.6732, 0.2847], ["O", 0.6579, 0.5041, 0.7004], ["Ti", 0.135, 0.5308, 0.3848], ["O", 0.4325, 0.8524, 0.4817], ["O", 0.4784, 0.3322, 0.3799], ["O", 0.8544, 0.9379, 0.761], ["O", 0.8693, 0.8706, 0.316], ["O", 0.0769, 0.4426, 0.8183], ["Zn", 0.4994, 0.032, 0.6919], ["O", 0.1946, 0.5903, 0.7115], ["O", 0.1949, 0.7037, 0.3502], ["Ti", 0.7345, 0.7688, 0.6216], ["O", 0.8472, 0.2337, 0.4724], ["Ti", 0.7949, 0.6963, 0.3175], ["Ti", 0.7991, 0.4403, 0.3573], ["Zn", 0.0332, 0.5934, 0.5662], ["O", 0.1693, 0.3761, 0.6237], ["O", 0.7844, 0.7286, 0.4817], ["O", 0.6641, 0.877, 0.3844], ["O", 0.3839, 0.5818, 0.654], ["Zn", 0.2931, 0.8053, 0.7205], ["Zn", 0.5498, 0.5195, 0.3942], ["Zn", 0.1583, 0.8893, 0.7991], ["O", 0.2884, 0.9284, 0.4647], ["Ti", 0.7239, 0.4765, 0.5849], ["Ti", 0.0066, 0.9244, 0.6348], ["Zn", 0.7585, 0.1013, 0.5219], ["O", 0.8237, 0.1691, 0.5912], ["Zn", 0.708, 0.0315, 0.63], ["O", 0.2008, 0.7578, 0.7879], ["Ti", 0.5411, 0.3136, 0.6945], ["N", 0.103, 0.8822, 0.369], ["O", 0.4426, 0.7691, 0.7236], ["Zn", 0.4542, 0.774, 0.6382], ["O", 0.3112, 0.3899, 0.45], ["O", 0.8841, 0.6428, 0.3691], ["O", 0.5961, 0.5155, 0.8523], ["O", 0.7648, 0.1748, 0.8095], ["Ti", 0.7855, 0.8443, 0.8164], ["O", 0.3762, 0.5286, 0.8932], ["O", 0.8623, 0.7665, 0.8631], ["Zn", 0.3811, 0.58, 0.447], ["O", 0.8052, 0.4385, 0.844], ["O", 0.2175, 0.1626, 0.7375], ["Zn", 0.4022, 0.1946, 0.5974], ["N", 0.959, 0.2724, 0.2483], ["O", 0.3717, 0.0471, 0.5522], ["O", 0.2502, 0.1884, 0.5673], ["O", 0.4411, 0.5838, 0.3733], ["Ti", 0.5545, 0.84, 0.5271], ["O", 0.3986, 0.699, 0.5646], ["O", 0.2588, 0.8576, 0.2556], ["O", 0.9439, 0.7327, 0.2722], ["Zn", 0.3354, 0.4646, 0.3225], ["Zn", 0.5605, 0.1358, 0.3573], ["O", 0.7635, 0.9575, 0.8589], ["O", 0.62, 0.7549, 0.7955], ["O", 0.4415, 0.7847, 0.2994], ["O", 0.5825, 0.4868, 0.4675], ["O", 0.0407, 0.4997, 0.6281], ["O", 0.0814, 0.6934, 0.4471], ["Ti", 0.3214, 0.2689, 0.4123], ["Ti", 0.3277, 0.3317, 0.7381], ["O", 0.6778, 0.2948, 0.7275], ["O", 0.1913, 0.7402, 0.5463], ["O", 0.22, 0.4028, 0.7315], ["O", 0.3911, 0.3941, 0.2705], ["Zn", 0.7761, 0.1871, 0.7296], ["O", 0.3971, 0.3535, 0.6736], ["Zn", 0.0266, 0.048, 0.737], ["N", 0.4013, 0.0001, 0.3453], ["Zn", 0.8934, 0.1258, 0.8406], ["O", 0.9393, 0.2581, 0.8942], ["Zn", 0.8842, 0.3394, 0.6024], ["O", 0.2194, 0.1022, 0.4295], ["O", 0.9568, 0.3138, 0.7104], ["Zn", 0.8045, 0.2071, 0.4021], ["O", 0.5589, 0.3551, 0.6145], ["O", 0.9007, 0.1578, 0.3553], ["O", 0.1334, 0.602, 0.2391], ["Ti", 0.0551, 0.7175, 0.3784], ["Zn", 0.0422, 0.942, 0.4258], ["Zn", 0.36, 0.7802, 0.8237], ["O", 0.1761, 0.4635, 0.3287], ["O", 0.7039, 0.6782, 0.3813], ["O", 0.0819, 0.9106, 0.7348], ["Zn", 0.0724, 0.4372, 0.2646], ["O", 0.8834, 0.8871, 0.5809], ["N", 0.6675, 0.6121, 0.5921], ["Ti", 0.4038, 0.0498, 0.8255], ["Zn", 0.0729, 0.264, 0.368], ["O", 0.4738, 0.21, 0.2678], ["O", 0.466, 0.5311, 0.7532], ["O", 0.0427, 0.1586, 0.8035], ["O", 0.5553, 0.1519, 0.4524], ["Zn", 0.9275, 0.7717, 0.5285], ["N", 0.2466, 0.0287, 0.8452], ["Zn", 0.8377, 0.9816, 0.3564], ["O", 0.4313, 0.1443, 0.6689], ["Zn", 0.3276, 0.0381, 0.2803], ["O", 0.651, 0.7404, 0.6895], ["Ti", 0.3359, 0.8355, 0.3148], ["O", 0.8962, 0.9587, 0.4283], ["Ti", 0.0419, 0.3389, 0.4983], ["O", 0.1939, 0.4594, 0.526], ["Zn", 0.2294, 0.0568, 0.5113], ["Zn", 0.0436, 0.9176, 0.3013], ["Zn", 0.0825, 0.7279, 0.2472], ["Zn", 0.2639, 0.0428, 0.7077], ["Zn", 0.2366, 0.4489, 0.8409], ["Ti", 0.1014, 0.4333, 0.6738], ["O", 0.1504, 0.9258, 0.6248], ["Ti", 0.2429, 0.7595, 0.4782], ["Zn", 0.0559, 0.3044, 0.7697], ["Zn", 0.9183, 0.3819, 0.8557], ["Zn", 0.6812, 0.2844, 0.8078], ["Ti", 0.4627, 0.0211, 0.4976], ["O", 0.3373, 0.6195, 0.8046], ["H", 0.6285, 0.6822, 0.2475], ["H", 0.2239, 0.6499, 0.2422], ["H", 0.5079, 0.219, 0.2327], ["H", 0.9287, 0.2722, 0.211], ["H", 0.5991, 0.521, 0.8905], ["H", 0.3699, 0.5944, 0.9112], ["H", 0.8882, 0.7936, 0.8989], ["H", 0.8746, 0.2196, 0.9207]]}, "structure_after_r2scan": {"lattice_angstrom": [[12.271, 0.0, 0.0], [-6.135, 10.627, 0.0], [0.0, 0.0, 25.359]], "sites_fractional": [["Mo", 0.2465, 0.7054, 0.0665], ["Te", 0.9041, 0.3769, 0.9958], ["Te", 0.9033, 0.3735, 0.1387], ["Mo", 0.3959, 0.0281, 0.0651], ["Te", 0.0718, 0.7078, 0.9984], ["Te", 0.0729, 0.7109, 0.1314], ["Mo", 0.2478, 0.205, 0.0653], ["Te", 0.9047, 0.8749, 0.9941], ["Te", 0.9043, 0.8737, 0.1385], ["Mo", 0.3989, 0.5296, 0.0643], ["Te", 0.0735, 0.206, 0.9978], ["Te", 0.0741, 0.2044, 0.1341], ["Mo", 0.5701, 0.8777, 0.0653], ["Te", 0.234, 0.5366, 0.995], ["Te", 0.241, 0.5358, 0.1373], ["Mo", 0.5715, 0.3788, 0.0654], ["Te", 0.239, 0.039, 0.9919], ["Te", 0.2407, 0.0402, 0.1382], ["Mo", 0.7449, 0.7061, 0.0658], ["Te", 0.4061, 0.3703, 0.9921], ["Te", 0.4058, 0.372, 0.1379], ["Mo", 0.8984, 0.0336, 0.0661], ["Te", 0.5719, 0.7053, 0.9967], ["Te", 0.57, 0.7041, 0.1335], ["Mo", 0.7433, 0.2062, 0.0664], ["Te", 0.403, 0.8689, 0.9924], ["Te", 0.4062, 0.8709, 0.1387], ["Mo", 0.8962, 0.5346, 0.067], ["Te", 0.5702, 0.2037, 0.9969], ["Te", 0.5687, 0.2036, 0.1332], ["Mo", 0.0725, 0.8844, 0.0656], ["Te", 0.7385, 0.5398, 0.9935], ["Te", 0.7354, 0.5393, 0.139], ["Mo", 0.0698, 0.377, 0.0668], ["Te", 0.7366, 0.0395, 0.9945], ["Te", 0.7367, 0.0384, 0.1382], ["Zn", 0.455, 0.3266, 0.8339], ["O", 0.7845, 0.4164, 0.6314], ["O", 0.5569, 0.9988, 0.5492], ["O", 0.0518, 0.3856, 0.4268], ["Zn", 0.9261, 0.731, 0.7293], ["Zn", 0.487, 0.4863, 0.6266], ["Zn", 0.5978, 0.604, 0.52], ["Zn", 0.1838, 0.1364, 0.8235], ["Ti", 0.5684, 0.3156, 0.4689], ["O", 0.4012, 0.4771, 0.5577], ["Zn", 0.7718, 0.5879, 0.4417], ["O", 0.0125, 0.0654, 0.6564], ["Zn", 0.2681, 0.9894, 0.3924], ["O", 0.6139, 0.8365, 0.6032], ["O", 0.3452, 0.8572, 0.6514], ["Zn", 0.9107, 0.0019, 0.5112], ["O", 0.2942, 0.3235, 0.8216], ["Zn", 0.817, 0.3771, 0.4806], ["N", 0.637, 0.0185, 0.701], ["O", 0.5126, 0.2073, 0.8425], ["Zn", 0.511, 0.3794, 0.298], ["O", 0.2545, 0.6288, 0.4386], ["Zn", 0.2301, 0.223, 0.2808], ["O", 0.6897, 0.4875, 0.3125], ["Zn", 0.6257, 0.0032, 0.839], ["O", 0.1668, 0.0556, 0.2661], ["Zn", 0.0972, 0.1977, 0.5989], ["O", 0.4038, 0.245, 0.4845], ["O", 0.457, 0.298, 0.7564], ["Ti", 0.6263, 0.6121, 0.7347], ["O", 0.3521, 0.9871, 0.7496], ["N", 0.4524, 0.9345, 0.8464], ["O", 0.9468, 0.415, 0.5307], ["Zn", 0.8028, 0.4571, 0.7059], ["O", 0.871, 0.6036, 0.5558], ["Ti", 0.7124, 0.8271, 0.4451], ["Ti", 0.3369, 0.5834, 0.7278], ["N", 0.7116, 0.9252, 0.5029], ["O", 0.6696, 0.3549, 0.5287], ["O", 0.1989, 0.2611, 0.3548], ["Zn", 0.4783, 0.5939, 0.8301], ["Zn", 0.2521, 0.8762, 0.5944], ["Zn", 0.7838, 0.5765, 0.8353], ["Zn", 0.0683, 0.5669, 0.7758], ["O", 0.0156, 0.1868, 0.525], ["O", 0.77, 0.6737, 0.7756], ["N", 0.738, 0.4154, 0.4244], ["O", 0.9644, 0.4997, 0.3457], ["N", 0.7204, 0.2534, 0.3412], ["O", 0.8677, 0.7806, 0.665], ["Zn", 0.6159, 0.8648, 0.7314], ["O", 0.9338, 0.5821, 0.7437], ["Zn", 0.8274, 0.2254, 0.2957], ["O", 0.0375, 0.9309, 0.5068], ["Ti", 0.2908, 0.5225, 0.5807], ["Zn", 0.3145, 0.3215, 0.5199], ["Zn", 0.5386, 0.7406, 0.3392], ["O", 0.5332, 0.6993, 0.4808], ["O", 0.612, 0.6623, 0.2873], ["O", 0.6467, 0.4962, 0.6989], ["Ti", 0.1216, 0.5476, 0.3917], ["O", 0.4188, 0.8458, 0.4827], ["O", 0.4541, 0.3228, 0.3771], ["O", 0.8362, 0.927, 0.7601], ["O", 0.8556, 0.8531, 0.3152], ["O", 0.0631, 0.4282, 0.8193], ["Zn", 0.4805, 0.0192, 0.6925], ["O", 0.1797, 0.5795, 0.7119], ["O", 0.195, 0.7134, 0.3427], ["Ti", 0.72, 0.7622, 0.6216], ["O", 0.8303, 0.2211, 0.471], ["Ti", 0.7607, 0.6799, 0.3274], ["Ti", 0.7881, 0.4363, 0.3543], ["Zn", 0.0185, 0.5839, 0.5657], ["O", 0.1553, 0.3684, 0.6232], ["O", 0.7738, 0.7215, 0.481], ["O", 0.6563, 0.8737, 0.3854], ["O", 0.37, 0.5727, 0.6539], ["Zn", 0.2731, 0.7908, 0.7202], ["Zn", 0.5282, 0.504, 0.3986], ["Zn", 0.1461, 0.8762, 0.8016], ["O", 0.2749, 0.9209, 0.4618], ["Ti", 0.7103, 0.4686, 0.5851], ["Ti", 0.9936, 0.9197, 0.6321], ["Zn", 0.7419, 0.0942, 0.5228], ["O", 0.8075, 0.1609, 0.5922], ["Zn", 0.6855, 0.0217, 0.6292], ["O", 0.1874, 0.7448, 0.7891], ["Ti", 0.5294, 0.3042, 0.6926], ["N", 0.0919, 0.8827, 0.3708], ["O", 0.4258, 0.758, 0.724], ["Zn", 0.4386, 0.7653, 0.6389], ["O", 0.2965, 0.3831, 0.4513], ["O", 0.8669, 0.6412, 0.3723], ["O", 0.5853, 0.5041, 0.8522], ["O", 0.7604, 0.174, 0.8097], ["Ti", 0.7702, 0.8338, 0.816], ["O", 0.372, 0.5213, 0.8924], ["O", 0.8467, 0.7561, 0.8633], ["Zn", 0.3711, 0.5714, 0.448], ["O", 0.798, 0.4319, 0.8439], ["O", 0.2041, 0.1497, 0.7348], ["Zn", 0.3878, 0.1857, 0.597], ["N", 0.9776, 0.2876, 0.2602], ["O", 0.3521, 0.0348, 0.5523], ["O", 0.2352, 0.1804, 0.5678], ["O", 0.43, 0.577, 0.3744], ["Ti", 0.5385, 0.8311, 0.5277], ["O", 0.3805, 0.6919, 0.5652], ["O", 0.2786, 0.8765, 0.2465], ["O", 0.9917, 0.7316, 0.2828], ["Zn", 0.318, 0.4668, 0.3221], ["Zn", 0.5484, 0.1433, 0.3402], ["O", 0.7488, 0.9477, 0.8583], ["O", 0.6055, 0.7452, 0.795], ["O", 0.4456, 0.7936, 0.2964], ["O", 0.5771, 0.4792, 0.4681], ["O", 0.028, 0.493, 0.6279], ["O", 0.0761, 0.6642, 0.4303], ["Ti", 0.2987, 0.2615, 0.4107], ["Ti", 0.3133, 0.3182, 0.7366], ["O", 0.6659, 0.2879, 0.7272], ["O", 0.1662, 0.7353, 0.5412], ["O", 0.2066, 0.3922, 0.7307], ["O", 0.3662, 0.3864, 0.2715], ["Zn", 0.7619, 0.1787, 0.7287], ["O", 0.384, 0.3454, 0.6724], ["Zn", 0.0111, 0.0337, 0.7374], ["N", 0.3898, 0.004, 0.3415], ["Zn", 0.8848, 0.113, 0.8419], ["O", 0.9269, 0.2412, 0.8966], ["Zn", 0.8702, 0.3314, 0.6027], ["O", 0.2073, 0.0976, 0.4319], ["O", 0.9433, 0.3046, 0.7105], ["Zn", 0.7767, 0.1915, 0.4012], ["O", 0.5444, 0.3486, 0.6127], ["O", 0.8832, 0.1476, 0.3569], ["O", 0.1504, 0.6036, 0.235], ["Ti", 0.039, 0.7205, 0.3547], ["Zn", 0.0307, 0.9334, 0.4288], ["Zn", 0.3512, 0.7709, 0.8216], ["O", 0.169, 0.4744, 0.3373], ["O", 0.6794, 0.6716, 0.3858], ["O", 0.0627, 0.8983, 0.7411], ["Zn", 0.0526, 0.4595, 0.2782], ["O", 0.8672, 0.8786, 0.5797], ["N", 0.6544, 0.6053, 0.5925], ["Ti", 0.3927, 0.0437, 0.8227], ["Zn", 0.0539, 0.2805, 0.3629], ["O", 0.4773, 0.2122, 0.2687], ["O", 0.4536, 0.5214, 0.7525], ["O", 0.0301, 0.1468, 0.8023], ["O", 0.5482, 0.1459, 0.4583], ["Zn", 0.9127, 0.7655, 0.5298], ["N", 0.2377, 0.0216, 0.8447], ["Zn", 0.8314, 0.9738, 0.3567], ["O", 0.4236, 0.1384, 0.6676], ["Zn", 0.316, 0.0425, 0.2758], ["O", 0.6399, 0.733, 0.6898], ["Ti", 0.3369, 0.8427, 0.3094], ["O", 0.884, 0.9503, 0.4297], ["Ti", 0.0261, 0.3327, 0.4975], ["O", 0.1768, 0.4545, 0.5256], ["Zn", 0.2184, 0.0528, 0.5107], ["Zn", 0.0336, 0.9149, 0.3014], ["Zn", 0.1104, 0.739, 0.2349], ["Zn", 0.2403, 0.0228, 0.7023], ["Zn", 0.2263, 0.4405, 0.8412], ["Ti", 0.0867, 0.4243, 0.6738], ["O", 0.1468, 0.9286, 0.6333], ["Ti", 0.2237, 0.7532, 0.4731], ["Zn", 0.0443, 0.2938, 0.7692], ["Zn", 0.8997, 0.3589, 0.8549], ["Zn", 0.6714, 0.2817, 0.8067], ["Ti", 0.4486, 0.0106, 0.4999], ["O", 0.3232, 0.6074, 0.8042], ["H", 0.6156, 0.6879, 0.2511], ["H", 0.2376, 0.6368, 0.2448], ["H", 0.5242, 0.2222, 0.2366], ["H", 0.9853, 0.2645, 0.2228], ["H", 0.5807, 0.508, 0.8903], ["H", 0.3704, 0.5897, 0.9104], ["H", 0.8765, 0.7873, 0.8984], ["H", 0.8607, 0.1978, 0.9222]]}, "definitions": "The barrier for holes is the channel's valence edge less the insulator's, and that for electrons is the insulator's conduction edge less the channel's. By our own rule, the glass's valence edge passes over one filled level for every 20 anions, which in oxides usually puts it 0.2 to 0.7 eV under the highest, and with nitrogen can put it further. Its conduction edge passes over up to as many empty levels that are spread over fewer than ten atoms.", "run_times": ["r²SCAN and HSE06 on the channel in our DFT code, 2 runs (3 to 12 atoms): 17 to 235 s each on 16 vCPUs (AMD EPYC, Intel Xeon).", "melt, quench and vibrations of the glass with PET-MAD, 6 runs (127 atoms): 1,674 to 3,552 s each on 4 vCPUs (AMD EPYC, Intel Xeon).", "r²SCAN relaxation of the glass in our DFT code, 6 runs (127 atoms): 300 to 844 s each on 16 vCPUs (AMD EPYC, Intel Xeon).", "levels of the glass in our DFT code, once with HSE06 and twice with dielectric-dependent PBE0, 6 runs (127 atoms): 489 to 1,199 s each on 16 vCPUs (AMD EPYC, Intel Xeon).", "melt and quench of the film with PET-MAD, 16 runs (184 atoms): 2,825 to 3,711 s each on 4 vCPUs (AMD EPYC).", "relaxation of the sheet on the film with PET-MAD and D3, 16 runs (220 atoms): 609 to 1,200 s each on 4 vCPUs (AMD EPYC).", "r²SCAN+rVV10 relaxation of the stack in our DFT code, 16 runs (220 atoms): 137 to 630 s each on 16 vCPUs (AMD EPYC, Intel Xeon)."]}